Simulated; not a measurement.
{"material": "amorphous Ni₄₁Cu₂₄Al₂₃P₁₂", "nominal_atomic_percent": {"Al": 23.0, "Cu": 24.0, "Ni": 41.0, "P": 12.0}, "how_its_cells_were_made": "The learned potential PET-MAD-S 1.6 cooled 6 melts of about 100 atoms (starting temperature 1500 to 1900 K) at 17 to 21 K/ps, with its pressure corrected to DFT's, to 45% of their starting temperature, and then to 300 K in a few ps. VASP, in r²SCAN at one k-point, without spin, then relaxed each glass's atoms and volume at 0 K. So fast a quench leaves more disorder than a real glass has, and the composition may really crystallise or unmix.", "cell": "Number 5 of 6. One cell's values scatter about the glass's.", "atoms_in_the_cell": {"Al": 23, "Cu": 23, "Ni": 40, "P": 12}, "structure": {"method": "A learned potential's quench, relaxed in r²SCAN by VASP.", "cubic_cell_side_angstrom": 10.558, "positions_angstrom": {"Al": [[0.65, 3.34, 5.95], [1.72, 7.72, 6.21], [4.27, 4.94, 5.66], [9.51, 3.06, 8.02], [0.71, 10.54, 3.38], [6.21, 1.44, 9.92], [7.23, 8.23, 1.08], [4.79, 3.19, 3.15], [7.14, 1.98, 1.98], [9.96, 6.33, 5.35], [1.71, 1.53, 1.31], [7.68, 8.42, 3.98], [4.12, 9.35, 9.13], [10.42, 10.02, 8.95], [8.2, 4.49, 1.22], [8.2, 0.4, 4.1], [1.24, 4.91, 3.19], [7.06, 1.7, 6.32], [4.55, 0.5, 1.32], [8.53, 9.91, 6.65], [8.48, 10.54, 0.34], [0.77, 10.15, 6.33], [1.69, 4.63, 0.29]], "Cu": [[8.08, 6.46, 10.27], [6.0, 3.62, 0.26], [4.97, 2.08, 7.94], [6.25, 10.18, 7.91], [2.77, 3.46, 4.47], [4.71, 8.37, 1.09], [9.27, 4.68, 3.49], [6.38, 4.09, 6.48], [9.87, 4.66, 9.86], [4.47, 4.49, 8.33], [3.78, 6.46, 10.1], [10.33, 5.91, 1.41], [7.4, 5.87, 4.93], [7.13, 3.21, 8.55], [7.03, 3.37, 4.23], [8.18, 5.39, 7.83], [8.38, 0.94, 8.54], [4.24, 9.0, 6.64], [2.08, 7.01, 1.36], [7.93, 7.62, 6.52], [10.53, 1.82, 10.07], [5.9, 7.64, 9.37], [5.86, 6.39, 7.17]], "Ni": [[9.53, 1.42, 2.13], [3.18, 1.15, 3.26], [10.5, 3.5, 1.47], [1.39, 7.21, 3.82], [1.96, 1.34, 5.38], [2.85, 3.26, 6.94], [4.68, 9.65, 3.39], [1.25, 3.66, 8.74], [9.58, 1.43, 6.02], [6.76, 10.21, 2.23], [5.67, 7.27, 3.25], [3.68, 5.55, 3.08], [5.98, 6.01, 0.93], [9.85, 8.09, 0.37], [8.88, 4.0, 5.87], [6.16, 9.81, 10.32], [8.26, 8.84, 8.97], [0.04, 5.46, 7.49], [2.46, 9.48, 4.58], [3.77, 2.58, 10.51], [10.17, 8.17, 7.22], [1.31, 6.67, 9.46], [0.82, 1.44, 7.78], [4.77, 2.47, 5.56], [0.29, 10.28, 0.85], [1.92, 8.92, 8.26], [2.25, 0.26, 9.88], [2.59, 9.58, 1.72], [5.84, 1.23, 3.83], [9.15, 9.49, 2.44], [6.26, 9.96, 5.4], [8.13, 6.57, 2.45], [1.84, 5.43, 5.61], [3.74, 7.16, 5.04], [0.84, 2.45, 3.47], [8.35, 2.53, 0.02], [2.72, 3.42, 2.07], [3.15, 0.41, 7.32], [3.53, 6.97, 7.75], [9.99, 8.83, 4.79]], "P": [[5.81, 7.8, 5.44], [10.09, 7.65, 2.8], [1.53, 8.74, 10.48], [4.08, 4.68, 0.95], [6.32, 5.41, 9.24], [2.23, 5.31, 7.77], [6.33, 5.22, 2.96], [9.36, 2.53, 4.15], [3.38, 7.94, 3.03], [2.72, 2.03, 8.74], [4.09, 0.39, 5.21], [9.71, 7.02, 8.92]]}}, "density": {"method": "The volume that VASP's r²SCAN gave after the learned potential's quench.", "known_error": "Against 31 measured amorphous metals it was 3% high on average, and its root-mean-square error in a change was 9%.", "g_per_cm3": 6.77}, "resistivity": {"method": "Calculated by the Kubo–Greenwood formula, in r²SCAN without spin, by our plane-wave PAW DFT code, at 500 eV on a shifted 3×3×3 mesh. The formula's delta function is broadened to a half-width of 0.1 eV at 1/e of its height. The conductivity is averaged over the axes. The structure is VASP's relaxed one, with no thermal motion, so the temperature enters only by the Fermi function. Spin–orbit coupling, localisation beyond the cell, and a real sample's impurities, voids and surfaces are left out.", "known_error": "It narrowly missed our bar on 93 measured amorphous metals with under 40% of Mn, Fe and Co. It was about 10% low on average, and the root-mean-square error of the logarithm was 26% (32% among films), against 53% for one constant. By a split made afterwards, the 71 that are based on transition metals give 21% against 28%, with 83% of clearly different pairs in the right order, where our bar is 85%. All ten that measure over 300 µΩ cm came out at 0.4 to 0.7 of that. Only one of the 93 held nitrogen, and none was a boride or phosphide of an early transition metal.", "cautions": ["Some of these results are doubtful; see the notes after them."], "at_300_k_microohm_cm": 162.0, "at_other_broadenings_microohm_cm": {"0.05 eV": 165.0, "0.2 eV": 161.0, "0.4 eV": 155.0}, "notes_on_the_results": {"cautions": ["In this cell, the program found no broadening at which the conductivity is level at 300 K.", "Among the checked alloys that were calculated at 100 to 200 µΩ cm, one constant did as well as this method (22%), so a small difference from another such alloy may not be real."]}}, "density_of_states": {"method": "Our sums over the same levels, in r²SCAN without spin, by our plane-wave PAW DFT code, each broadened by exp(−x²/s²) with s = 0.15 eV, and counting both spins.", "known_error": "It wasn't checked against measurements. A measured Sommerfeld coefficient is larger than the bare one, by the electrons' coupling to vibrations and spins.", "at_the_fermi_level_per_ev_and_atom": 0.34}, "run_times": ["r²SCAN ground state and Kubo–Greenwood sums in our DFT code (98 atoms): 182 s on 16 vCPUs (AMD EPYC)."]}